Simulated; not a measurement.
{"formula": "FeIn(AsO4)2", "space_group": "I-4m2", "property": "relaxed structure and formation energy", "method": {"name": "r²SCAN+U (U = 2.5 eV on Fe)", "program": "dft", "known_error": "On oxides and halides with a U in our tests, it missed measured formation enthalpies by 0.03 eV per atom and volumes by 1% on average. Its competing phases and elements may have used one too. Put on one zero, their energies agreed within 0.13 meV per atom in nine of ten, but about one magnetic run in fifty ended in another state."}, "notes": ["A learned potential took the relaxation's first steps, and DFT finished it. No distortion of lower symmetry was looked for, except any that an order of spins or orbitals brings, so the crystal may be unstable against one.", "The hull is built from a list of measured and predicted phases of these elements, in the same method. Most of those were relaxed by a learned potential and then loosely by DFT, which in a few left the potential's cell as it was.", "The energies of the metals with a U, and of O₂, F₂ and Cl₂, each have a shift that is fitted to measured formation enthalpies.", "A label such as As1 counts that element's sites, in the structure's order.", "Our list of phases has no other structure of this formula, so none was compared.", "Its gap is called direct or indirect in the zone of the magnetic cell, which is twice as large as the crystal's primitive cell and folds its bands.", "In our tests on oxides, the gap in r²SCAN with a U missed measured ones by 0.5 eV on average, and was about as often too wide as too narrow.", "r²SCAN+U can choose the wrong magnetic order, or give one to a crystal that really has none."], "values": {"formation_energy_eV_per_atom": -1.545, "energy_above_hull_meV_per_atom": 75, "band_gap_eV": 2.7, "gap_is_direct": false, "least_direct_gap_eV": 2.72, "density_g_per_cm3": 5.42, "volume_Å3_per_atom": 11.44, "magnetic_order": "antiferromagnetic", "kind_of_order_is_decided_in_this_method": true, "net_moment_μB_per_formula_unit": 0.0, "dimensions_of_bonding": 3, "is_polar": false, "nearest_neighbours_Å": {"As–O": 1.68, "Fe–O": 2.11, "In–O": 2.15}, "neighbours": {"Fe": "8 O (4 at 2.11 and 4 at 2.28 Å)", "In": "8 O (4 at 2.15 and 4 at 2.34 Å)", "As1": "4 O at 1.68 Å [AsO₄ tetrahedron, angles 93 to 118°]", "As2": "4 O at 1.69 Å [AsO₄ tetrahedron, angles 98 to 115°]", "O1": "1 As at 1.68 Å, 1 In at 2.15 Å and 1 Fe at 2.28 Å", "O2": "1 As at 1.69 Å, 1 Fe at 2.11 Å and 1 In at 2.34 Å"}, "shortest_distances_of_other_pairs_Å": {"Fe–In": 3.68}, "lowest_mixture_of_other_formulas": [{"formula": "InAsO4", "space_group": "Pbcn", "share_of_atoms": 0.5, "formation_energy_eV_per_atom": -1.697, "structure_is_from": "our own calculations"}, {"formula": "FeAsO4", "space_group": "Pbcn", "share_of_atoms": 0.5, "formation_energy_eV_per_atom": -1.542, "structure_is_from": "our own calculations"}], "energy_above_that_mixture_meV_per_atom": 75}, "structure": {"cell": {"a": 6.682, "c": 6.151}, "sites": [["Fe", "2a", 0, 0, 0], ["In", "2c", 0, 0.5, 0.25], ["As", "2b", 0, 0, 0.5], ["As", "2d", 0, 0.5, 0.75], ["O", "8i", 0.1832, 0, 0.6878], ["O", "8i", 0.3087, 0, 0.0694]], "relaxed_in": "r²SCAN+U (U = 2.5 eV on Fe)", "before_relaxation": {"source": "a calculated one from the Alexandria database", "space_group": "I-4m2", "cell": {"a": 6.808, "c": 6.215}, "sites": [["Fe", "2a", 0, 0, 0], ["In", "2c", 0, 0.5, 0.25], ["As", "2b", 0, 0, 0.5], ["As", "2d", 0, 0.5, 0.75], ["O", "8i", 0.1819, 0, 0.6917], ["O", "8i", 0.3094, 0, 0.0667]]}}, "notes_on_the_results": {"notes": ["Through its 8 O, Fe shares edges with 4 In and 2 As, and corners with 4 As. Through its 8 O, In shares edges with 4 Fe and 2 As, and corners with 4 As. Through its 4 O, As1 shares edges with 2 Fe, and corners with 4 In. Through its 4 O, As2 shares edges with 2 In, and corners with 4 Fe.", "The formation energy is relative to Fe's fitted energy, tetragonal In, black As (not its usual form) and O₂'s fitted energy.", "The FeAsO₄ in the mixture lies 3 meV per atom below a measured form, which is in space group P2_1/c (COD 1544550).", "Occupations of the d shells' natural orbitals, out of 1 for each spin, with U = 2.5 eV on Fe: Fe, majority 0.99 × 5 and minority 0.18, 0.15 × 3, 0.08."]}, "run_times": {"relaxation_and_ground_state": ["The learned potential PET-OMat, first guess at the structure, which DFT may not use (12 atoms): 10 s on 4 vCPUs (AMD EPYC).", "r²SCAN+U single point, 8 runs (spin-polarised): from 9 s (12 atoms, 4×4×4 k-mesh, light settings) to 27 s (48 atoms, 16 k-points, light settings) on 4 vCPUs (AMD EPYC), summing to 2.3 min.", "r²SCAN+U single point (24 atoms, 128 k-points, spin-polarised): 21 s on 16 vCPUs (AMD EPYC).", "r²SCAN+U relaxation (12 atoms, 4×4×4 k-mesh, spin-polarised, 7 steps): 27 s on 4 vCPUs (AMD EPYC).", "r²SCAN+U single point (12 atoms, 4×4×4 k-mesh, light settings): 9 s on 4 vCPUs (AMD EPYC).", "r²SCAN+U single point with band energies, 2 runs (24 atoms, 128 k-points, spin-polarised): 22 s (bands at 11 k-points) and 46 s (bands at 57 k-points) on 16 vCPUs (AMD EPYC).", "Together these used 36 vCPU-minutes."]}}